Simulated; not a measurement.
{"formula": "Rb3MgCd2Br9", "space_group": "P-3m1", "property": "relaxed structure and formation energy", "method": {"name": "r²SCAN+rVV10", "program": "dft"}, "notes": ["A learned potential took the relaxation's first steps, and DFT finished it. No distortion of lower symmetry was looked for, except any that an order of spins or orbitals brings, so the crystal may be unstable against one.", "The hull is built from a list of measured and predicted phases of these elements, in the same method. Most of those were relaxed by a learned potential and then loosely by DFT, which in a few left the potential's cell as it was.", "A label such as Rb1 counts that element's sites, in the structure's order.", "The formation energy is relative to bcc Rb, hcp Mg, hcp Cd and solid Br₂.", "Our list of phases has no other structure of this formula, so none was compared.", "The gap of a halide in r²SCAN+rVV10 is typically 25 to 35% too narrow, by our tests."], "structure": {"cell": {"a": 7.644, "c": 9.365}, "sites": [["Rb", "1a", 0, 0, 0], ["Rb", "2d", "1/3", "2/3", 0.3314], ["Mg", "1b", 0, 0, 0.5], ["Cd", "2d", "1/3", "2/3", 0.8281], ["Br", "3e", 0.5, 0, 0], ["Br", "6i", 0.1635, 0.8365, 0.6627]], "relaxed_in": "r²SCAN+rVV10", "before_relaxation": {"source": "a calculated one from the Alexandria database", "space_group": "P-3m1", "cell": {"a": 7.797, "c": 9.56}, "sites": [["Rb", "1a", 0, 0, 0], ["Rb", "2d", "1/3", "2/3", 0.333], ["Mg", "1b", 0, 0, 0.5], ["Cd", "2d", "1/3", "2/3", 0.8281], ["Br", "3e", 0.5, 0, 0], ["Br", "6i", 0.1632, 0.8368, 0.6621]]}}, "values": {"formation_energy_eV_per_atom": -1.548, "energy_above_hull_meV_per_atom": 43, "cohesive_energy_eV_per_atom": 2.9, "band_gap_eV": 2.04, "gap_is_direct": false, "least_direct_gap_eV": 2.19, "density_g_per_cm3": 4.29, "volume_Å3_per_atom": 31.59, "magnetic_order": "none", "dimensions_of_bonding": 3, "is_polar": false, "nearest_neighbours_Å": {"Mg–Br": 2.65, "Cd–Br": 2.73, "Rb–Br": 3.81}, "neighbours": {"Rb1": "12 Br (6 at 3.82 and 6 at 3.83 Å) [RbBr₁₂ cuboctahedron]", "Rb2": "12 Br (3 at 3.81, 6 at 3.82 and 3 at 3.83 Å) [RbBr₁₂ cuboctahedron]", "Mg": "6 Br at 2.65 Å [MgBr₆ octahedron]", "Cd": "6 Br at 2.73 Å [CdBr₆ octahedron]", "Br1": "2 Cd at 2.73 Å (180° apart) and 4 Rb (2 at 3.81 and 2 at 3.82 Å)", "Br2": "1 Mg at 2.65 Å, 1 Cd at 2.73 Å and 4 Rb (2 at 3.82 and 2 at 3.83 Å)"}, "lowest_mixture_of_other_formulas": [{"formula": "RbCdBr3", "space_group": "Pnma", "share_of_atoms": 0.667, "formation_energy_eV_per_atom": -1.463, "structure_is_from": "the Materials Project"}, {"formula": "RbMgBr3", "space_group": "P6_3/mmc", "share_of_atoms": 0.333, "formation_energy_eV_per_atom": -1.848, "structure_is_by_analogy": true}], "energy_above_that_mixture_meV_per_atom": 43}, "notes_on_the_results": {"notes": ["Through its 6 Br, Mg shares corners with 6 Cd. Through its 6 Br, Cd shares corners with 3 Mg and 3 Cd (Cd–Br–Cd 180°). That count leaves out Rb.", "No moments survive from a start with parallel spins.", "The band gap is indirect, from A to Γ. The least direct gap lies at Γ."], "on_the_method": {"known_error": "On compounds with a large volume per atom in our tests, it missed measured formation enthalpies by 0.06 eV per atom and volumes by 1.7% on average. Its competing phases and elements may have used any of our builds. Put on one zero, their energies agreed within 0.13 meV per atom in nine of ten, but about one magnetic run in fifty ended in another state."}}, "run_times": {"relaxation_and_ground_state": ["The learned potential PET-MAD, first guess at the structure, which DFT may not use (15 atoms): 11 s on 4 vCPUs (AMD EPYC).", "r²SCAN+rVV10 single point, 2 runs (15 atoms): 27 s (18 k-points, spin-polarised) and 27 s (100 k-points) on 4 vCPUs (Intel Xeon).", "r²SCAN+rVV10 relaxation (15 atoms, 18 k-points, 5 steps): 31 s on 4 vCPUs (Intel Xeon).", "r²SCAN+rVV10 single point with band energies (15 atoms, 18 k-points, bands at 24 k-points): 7 s on 16 vCPUs (Intel Xeon).", "r²SCAN+rVV10 single point with band energies (15 atoms, 18 k-points, bands at 6 k-points): 17 s on 4 vCPUs (Intel Xeon).", "Together these used 9.4 vCPU-minutes."]}}